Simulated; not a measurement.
{"material": "amorphous Ti₈₂La₁₈ oxide", "nominal_atomic_percent": {"La": 6.19, "O": 65.64, "Ti": 28.18}, "how_its_cells_were_made": "The learned potential PET-MAD-S 1.6 cooled 6 melts of about 99 atoms (starting temperature 2700 to 3200 K) at 60 to 71 K/ps, with its pressure corrected to DFT's, to 45% of their starting temperature, and then to 300 K in a few ps. VASP, in r²SCAN+rVV10 without spin, then relaxed each glass's atoms and volume at 0 K. Springs kept the hot anions from pairing. So fast a quench leaves more disorder than a real glass has, and the composition may really crystallise or unmix.", "cell": "Number 4 of 6. One cell's values scatter about the glass's.", "atoms_in_the_cell": {"La": 6, "O": 65, "Ti": 28}, "structure": {"method": "A learned potential's quench, last relaxed in r²SCAN+rVV10 by our DFT code.", "cubic_cell_side_angstrom": 10.541, "positions_angstrom": {"La": [[4.41, 0.91, 5.87], [8.46, 1.79, 3.16], [8.42, 5.83, 5.68], [1.97, 1.71, 1.5], [5.41, 10.14, 2.18], [0.41, 2.89, 5.91]], "O": [[1.34, 8.37, 0.05], [6.57, 8.79, 0.75], [3.35, 5.23, 9.82], [8.64, 3.14, 5.33], [0.31, 6.71, 6.03], [3.7, 8.57, 3.15], [5.4, 7.52, 6.52], [10.23, 5.33, 1.54], [7.48, 2.04, 9.68], [1.73, 3.45, 8.24], [10.51, 8.94, 7.55], [6.46, 7.22, 3.94], [10.15, 4.82, 7.31], [6.21, 2.13, 4.48], [3.64, 2.11, 7.6], [10.02, 0.37, 4.33], [3.45, 9.83, 0.81], [6.74, 4.25, 0.44], [1.08, 7.31, 2.94], [0.44, 0.37, 9.78], [7.63, 10.08, 3.2], [10.08, 5.62, 3.95], [5.45, 0.75, 10.17], [8.01, 6.6, 1.43], [3.98, 8.15, 9.36], [5.33, 6.26, 1.24], [7.66, 4.57, 2.87], [9.72, 8.61, 1.95], [8.92, 2.83, 1.13], [9.05, 7.92, 4.18], [9.25, 0.39, 0.91], [4.76, 4.78, 3.12], [0.43, 2.81, 10.39], [8.77, 7.12, 7.64], [10.14, 2.29, 8.19], [7.39, 4.3, 7.4], [7.0, 8.94, 8.78], [2.41, 10.18, 8.41], [5.59, 9.61, 4.65], [7.92, 9.42, 6.18], [1.34, 0.82, 6.64], [2.89, 1.49, 9.93], [3.86, 3.11, 4.83], [4.34, 3.19, 1.14], [0.77, 5.89, 9.37], [6.41, 6.54, 9.18], [8.6, 0.21, 8.61], [1.21, 9.99, 2.26], [0.34, 2.77, 3.27], [6.51, 1.57, 7.1], [3.85, 4.89, 6.98], [3.37, 9.27, 6.02], [3.84, 1.32, 3.06], [6.29, 1.91, 1.96], [2.84, 6.82, 1.1], [2.25, 4.26, 1.91], [9.19, 8.38, 9.92], [8.79, 4.74, 9.69], [6.07, 4.65, 5.35], [1.73, 4.76, 4.6], [3.35, 6.61, 4.88], [5.37, 3.58, 9.1], [1.16, 8.83, 5.02], [5.05, 10.07, 8.03], [1.92, 7.57, 7.92]], "Ti": [[3.81, 10.34, 9.56], [0.79, 4.45, 2.93], [3.63, 3.76, 8.33], [0.12, 6.83, 7.82], [1.44, 6.64, 4.65], [7.42, 8.91, 4.47], [10.33, 9.43, 0.35], [3.78, 5.2, 1.11], [5.4, 8.11, 8.2], [6.32, 5.85, 2.68], [9.38, 1.6, 10.06], [0.06, 4.12, 8.99], [6.97, 3.04, 6.0], [1.59, 9.49, 6.8], [7.48, 7.69, 10.42], [9.64, 6.87, 2.53], [6.93, 4.75, 9.08], [2.45, 8.54, 1.83], [4.23, 4.84, 5.17], [4.4, 8.21, 5.02], [8.53, 4.53, 1.07], [6.77, 0.56, 8.65], [2.38, 7.0, 9.68], [5.86, 2.57, 0.23], [1.5, 1.45, 8.61], [8.69, 9.04, 7.76], [0.01, 9.4, 3.69], [4.91, 2.77, 3.11]]}}, "density": {"method": "The volume that VASP's r²SCAN+rVV10 gave after the learned potential's quench.", "known_error": "It was 4% from the measured density (root mean square) in 45 oxide glasses and dense films.", "g_per_cm3": 4.56}, "thermal_conductivity": {"method": "Calculated by the harmonic theory of Allen and Feldman, in r²SCAN+rVV10 without spin, by our plane-wave PAW DFT code. That relaxed the cell's atoms again at its volume, to 0.003 eV/Å, and found its force constants by perturbation theory, at 500 eV and Γ. They were interpolated to 4×4×4 wavevectors, with the long-ranged forces of the Born charges. A mode's diffusivity sums its couplings to the others by the heat flux, and we gave that sum's delta function a Gaussian's standard deviation of 1.2 meV, which is four spacings of the lower half of the modes. The modes have Bose–Einstein statistics, and the structure is frozen at every temperature. Anharmonicity, the long free paths of sound waves, any electrons' heat and a film's interfaces are left out.", "known_error": "It usually reads low, and it failed its check on films. For about 55 bulk oxide glasses at room temperature, it gave a median 0.8 of the measured value, and 0.65 to 1.1 for eight in ten. About a quarter of those were measured as diffusivities, which we multiplied by our own heat capacities. For 19 oxide and nitride films the median was 0.8 too, but that range was 0.5 to 1.6, and it predicted the changes between one laboratory's films no better than assuming none. In–Zn and In–Ga–Zn oxides read 0.45 to 0.75, and no oxide of Hf or Zr could be checked. Other temperatures are nearly unchecked, and the cold values can be much lower still, as Si₃N₄'s was at 100 K.", "cautions": ["Some of these results are doubtful; see the notes after them."], "at_300_k_w_per_m_k": 1.11, "along_x_y_and_z_at_300_k_w_per_m_k": [1.15, 1.01, 1.16], "by_temperature_w_per_m_k": {"100 K": 0.496, "150 K": 0.729, "200 K": 0.899, "250 K": 1.02, "300 K": 1.11, "400 K": 1.21, "500 K": 1.27, "600 K": 1.31}, "notes_on_the_results": {"cautions": ["In this cell, halving or doubling the Gaussian changes the value at 100 K by 16%."]}}, "dielectric_response": {"method": "Perturbation theory in r²SCAN+rVV10 by our DFT code, on a shifted 2×2×2 mesh, with the ions' part from the harmonic modes at Γ. One soft mode can dominate that part in a cell.", "known_error": "These weren't themselves checked against measurements. In 356 oxide cells both constants were a median 2% above those of a method in VASP, whose static constant erred by about 25% against measured oxides. That one was 1.6 to 1.8 times too high for five of nine films with much La or Zr, and only 0.4 to 0.6 of the four highest measured constants, those of Nb₂O₅, SrTa₂O₆, LaLuO₃ and a bismuth borate.", "electronic_dielectric_constant": 5.39, "static_dielectric_constant": 31.4, "mean_born_charges_e": {"La": 4.54, "O": -2.64, "Ti": 5.16}}, "run_times": ["r²SCAN+rVV10 relaxation, perturbation theory with a field and Allen–Feldman sums in our DFT code (99 atoms): 519 s on 16 vCPUs (AMD EPYC)."]}